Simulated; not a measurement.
{"formula": "Ti2Ni2Cu3", "space_group": "C2/m", "property": "electric field gradients and quadrupole couplings", "method": {"name": "r²SCAN", "program": "our DFT code", "known_error": "In our tests on 74 crystals, 83 quadrupole couplings of various elements lay typically 10% from the measured ones, and within 25% four times in five, though small ones can be far off."}, "notes": ["The gradients are for atoms at rest. Vzz is the tensor's principal value of largest size. A coupling is the size of eQVzz/h, for the isotope's tabulated quadrupole moment Q (Stone, IAEA, INDC(NDS)-0833, 2021). A site's number counts its element's sites in the structure's order.", "The gradient at Ni is less sure than the known error says. In our repeats of gradients over 0.3 × 10²¹ V/m² that passed our other checks, our DFT code's and VASP's sizes differed by over a quarter at 17 of 48 sites of Ni and 12 of 44 of Ir, against 4% of all others."], "caution": "Some of these results are doubtful; see the notes after them.", "structure": {"cell": {"a": 8.344, "b": 3.43, "c": 6.097, "beta": 96.38}, "sites": [["Ti", "4i", 0.4168, 0, 0.291], ["Ni", "4i", 0.1389, 0, 0.43], ["Cu", "2a", 0, 0, 0], ["Cu", "4i", 0.2957, 0, 0.8617]], "relaxed_in": "r²SCAN", "starting_structure": "a calculated one from the Alexandria database"}, "values": {"sites": {"Ti": {"Vzz_1e21_V_per_m2": 2.04, "asymmetry": 0.13, "isotope": "49Ti", "quadrupole_coupling_size_MHz": 12.2, "highest_NQR_line_MHz": 2.61}, "Ni": {"Vzz_1e21_V_per_m2": 2.67, "asymmetry": 0.99, "isotope": "61Ni", "quadrupole_coupling_size_MHz": 10.5, "highest_NQR_line_MHz": 6.03}, "Cu1": {"Vzz_1e21_V_per_m2": 1.46, "asymmetry": 0.57, "Vzz_axis": "at 89° to its shortest bond (to Cu)", "isotope": "63Cu", "quadrupole_coupling_size_MHz": 7.76, "highest_NQR_line_MHz": 4.09}, "Cu2": {"Vzz_1e21_V_per_m2": 0.7, "asymmetry": 0.86, "Vzz_axis": "along b", "isotope": "63Cu", "quadrupole_coupling_size_MHz": 3.72, "highest_NQR_line_MHz": 2.08}}}, "ground_state": {"method": "r²SCAN", "program": "our DFT code", "energy_above_hull_meV_per_atom": 35, "magnetic_order": "none"}, "notes_on_the_results": {"notes": ["By Löwdin's projections, Cu1's d orbitals hold 9.70 electrons, and dxy + dx²−y² − (dxz + dyz)/2 − dz² is +0.02, with z along the axis of Vzz; Cu2's d orbitals hold 9.69 electrons, and dxy + dx²−y² − (dxz + dyz)/2 − dz² is −0.01, with z along the axis of Vzz. These counts move charge from anions to cations, so they compare only between sites with like neighbours, and to about 0.03 electron. A positive imbalance makes Vzz more positive, but uneven p orbitals, which aren't counted, often outweigh it.", "At Ti and Ni, a coarser mesh of k-points may change the gradient by up to a quarter, or by 0.04 × 10²¹ V/m² where it is small.", "Where the asymmetry is near 1, Vzz's sign and axis say little."]}, "run_times": {"this_property": ["Our DFT code, r²SCAN single point with electric field gradients, 2 runs (7 atoms): 27 s (2,304 k-points) and 85 s (4,732 k-points) on 16 vCPUs.", "Our DFT code, r²SCAN single point (7 atoms, 980 k-points): 55 s on 4 vCPUs (AMD EPYC).", "Together these used 34 vCPU-minutes."]}}